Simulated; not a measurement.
{"formula": "RbGeBr3", "space_group": "Pna2_1", "property": "relaxed structure and formation energy", "method": {"name": "r²SCAN+rVV10", "program": "dft", "known_error": "On compounds with a large volume per atom in our tests, it missed measured formation enthalpies by 0.06 eV per atom and volumes by 1.7% on average. Its competing phases and elements may have used any of our builds. Put on one zero, their energies agreed within 0.13 meV per atom in nine of ten, but about one magnetic run in fifty ended in another state."}, "notes": ["A learned potential took the relaxation's first steps, and DFT finished it. No distortion of lower symmetry was looked for, except any that an order of spins or orbitals brings, so the crystal may be unstable against one.", "The hull is built from a list of measured and predicted phases of these elements, in the same method. Most of those were relaxed by a learned potential and then loosely by DFT, which in a few left the potential's cell as it was.", "A label such as Br1 counts that element's sites, in the structure's order.", "The formation energy is relative to bcc Rb, diamond Ge and solid Br₂.", "The gap of a halide in r²SCAN+rVV10 is typically 25 to 35% too narrow, by our tests."], "values": {"formation_energy_eV_per_atom": -1.186, "energy_above_hull_meV_per_atom": 0, "cohesive_energy_eV_per_atom": 3.05, "band_gap_eV": 2.12, "gap_is_direct": true, "least_direct_gap_eV": 2.12, "density_g_per_cm3": 3.9, "volume_Å3_per_atom": 33.87, "magnetic_order": "none", "dimensions_of_bonding": 3, "is_polar": true, "nearest_neighbours_Å": {"Ge–Br": 2.53, "Rb–Br": 3.48}, "neighbours": {"Rb": "9 Br at 3.48 to 4.06 Å [1 more Br at 4.87 Å]", "Ge": "6 Br (3 at 2.53 to 2.56 and 3 at 3.21 to 3.25 Å) [GeBr₃ trigonal pyramid]", "Br1": "2 Ge at 2.53 and 3.21 Å and 3 Rb (1 at 3.48, 1 at 3.52 and 1 at 4.06 Å)", "Br2": "2 Ge at 2.54 and 3.21 Å and 3 Rb (1 at 3.48, 1 at 3.65 and 1 at 3.67 Å)", "Br3": "2 Ge at 2.56 and 3.25 Å and 3 Rb (1 at 3.51, 1 at 3.60 and 1 at 3.70 Å)"}, "lowest_mixture_of_other_formulas": [{"formula": "Rb3Ge2Br7", "space_group": "P2_1/c", "share_of_atoms": 0.6, "formation_energy_eV_per_atom": -1.329, "structure_is_from": "the Materials Project"}, {"formula": "RbGe2Br5", "space_group": "Ima2", "share_of_atoms": 0.4, "formation_energy_eV_per_atom": -0.959, "structure_is_by_analogy": true}], "energy_above_that_mixture_meV_per_atom": -5}, "measured": ["Measured at an unlisted temperature: a = 8.129 Å, b = 7.611 Å and c = 11.249 Å (Thiele et al., Zeitschrift für anorganische und allgemeine Chemie 559, 7, 1988; COD 1541040). The relaxed volume is 2.7% smaller. In the measured cell, the relaxed fractional coordinates put every atom within 0.19 Å of its measured place.", "Measured on RbGeBr3 (perovskite): band gap 2.74 eV.", "Measured: volume 34.80 Å³/atom (diffraction)."], "structure": {"cell": {"a": 8.187, "b": 7.407, "c": 11.17}, "sites": [["Rb", "4a", 0.0911, 0.0395, 0], ["Ge", "4a", 0.0338, 0.5184, 0.2303], ["Br", "4a", 0.0065, 0.5799, 0.0082], ["Br", "4a", 0.1816, 0.8089, 0.2832], ["Br", "4a", 0.2051, 0.8307, 0.7104]], "relaxed_in": "r²SCAN+rVV10", "before_relaxation": {"source": "a measured one from the Crystallography Open Database", "space_group": "Pna2_1", "cell": {"a": 8.129, "b": 7.611, "c": 11.249}, "sites": [["Rb", "4a", 0.0712, 0.0264, 0], ["Ge", "4a", 0.0291, 0.5143, 0.2309], ["Br", "4a", 0.0068, 0.5674, 0.0105], ["Br", "4a", 0.1834, 0.7931, 0.2787], ["Br", "4a", 0.2163, 0.823, 0.7147]]}}, "notes_on_the_results": {"notes": ["Through its 6 Br, Ge shares corners with 6 Ge (Ge–Br–Ge 136 to 158°). That count leaves out Rb.", "Another structure of this formula, one built by analogy with a form of RbGeI₃, in space group P2_12_12_1, lies 4 meV per atom below the crystal, which counts as a tie, and its volume is about 4% smaller.", "No moments survive from a start with parallel spins.", "The band gap is direct, at Γ."]}, "run_times": {"relaxation_and_ground_state": ["r²SCAN+rVV10 single point, 2 runs (20 atoms): 16 s (18 k-points, spin-polarised) and 19 s (72 k-points) on 16 vCPUs (AMD EPYC).", "r²SCAN+rVV10 relaxation (20 atoms, 18 k-points, 8 steps): 25 s on 16 vCPUs (AMD EPYC).", "r²SCAN+rVV10 single point with band energies, 4 runs (20 atoms, 18 k-points): from 12 s (bands at 8 k-points) to 23 s (bands at 60 k-points) on 16 vCPUs (AMD EPYC), summing to 64 s.", "Together these used 33 vCPU-minutes."]}}